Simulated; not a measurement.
{"step": "PF3* → PF2* + F*", "face": "hexagonal MoSi₂(10-11)", "about": "Part of a network of reactions for the thermal atomic layer deposition of MoSi2 on itself. The slab was cut from the crystal at rev-vdW-DF2's lattice (a = 4.612, c = 6.600 Å), and is 6.8 Å thick, with its lowest 45% of atoms held and Si outermost. In rev-vdW-DF2 it had the lowest surface energy, by only 0.7%, of 24 endings of 6 low-index faces that aren't polar, each in its smallest cell, at chemical potentials midway between those of the film's equilibria with its two neighbouring solids. In rev-vdW-DF2's tests of this slab with Cl, CO and an adatom, a finer k-mesh than the energies' moved an energy of adsorption by up to 0.02 eV (1.5%), a wider cell (where the site was the same) by 0.02 eV (1.3%), and more held layers by 0.03 eV (2.0%), where the percentages are of those energies' mean size. The solid MoSi2 of a cycle's reactions is the usual form, against which this one's static energy is +0.028 eV an atom in rev-vdW-DF2. The film is taken to be this form of the crystal, though it may grow in another, or be amorphous.", "method": "Plane-wave PAW DFT in our DFT code. rev-vdW-DF2 made the structures and vibrations, from starts that learned potentials proposed, and r²SCAN+rVV10, optB88-vdW and RPBE are single points on those structures. optB88-vdW is close kin to rev-vdW-DF2, so their agreement shows little, and RPBE has no dispersion, so it binds large fragments too weakly. A star marks what is adsorbed. Each fragment is alone in its cell on a clean face, where a film that grows is crowded and rough. Energies are electronic, with no zero-point energy unless they say so. The slab is Mo18Si42, with its lowest 27 atoms held, in a cell of 1.07 nm² by 22.5 Å, with a dipole correction. Its k-mesh is 2×2 shifted for structures and 3×3 for energies, which are extrapolated from a Gaussian smearing of 0.2 eV. Each energy had a search for lower electronic states. rev-vdW-DF2's also tested for a magnet, and the other methods have spin only where it found one. Wavenumbers are with the slab held still, so by the reduced mass the stretch of a bond to one of its atoms is too low, by up to about half where that atom is much the lighter. Reactants and products are each at their lowest found, and apart, from runs that aren't among those timed here. Free molecules and solids were relaxed in rev-vdW-DF2 too, in cells and meshes of their own, and each method has one cutoff for them and the slab. Atoms count as bonded within 1.22 times the sum of their covalent radii plus 0.1 Å, and hollows of different stacking aren't told apart.", "search": "The learned potential PET-MAD began 18 scans and 40 guesses with the bonds half made, and refined the lowest, which it also tried at 24 other places. Another learned potential climbed from 32 copies of the lowest tops. DFT tried 1 of the lowest paths, and a lower one may exist. Moves between sites and conformers are taken to be faster than the step. One calculator jumped between all these structures, which is the likely cause of any warning on its trajectory's energy.", "known_errors": ["Against 15 barriers of small molecules on Ru, Rh, Ir and NiAl, derived from measurements (three are those of functionals that match molecular beams, one of them RPBE), the mean absolute error was 0.41 eV (46% of the mean size) in rev-vdW-DF2, 0.50 (55%) in r²SCAN+rVV10, 0.35 (39%) in optB88-vdW and 0.16 (18%) in RPBE. On average rev-vdW-DF2 put the 7 from the gas 0.56 eV (77%) too low, the 5 splittings on the surface 0.29 eV (31%) too low and the 3 recombinations 0.28 eV (22%) too high. In rev-vdW-DF2, 29 differences between them of over 0.2 eV (0.87 on average) were 58% off, and 86% had the right sign. So rev-vdW-DF2 missed our pass mark (0.2 eV and 25%, with differences under 50% off and 85% right in sign). RPBE met it. Trends between faces are barely tested. No measured case had a halogen, a precursor or a large ligand, or was on Mo or a silicide.", "A random 162 steps were searched again on PET-MAD alone, about three times as hard and from another seed. In rev-vdW-DF2 its top was over 0.1 eV lower (about 14% of a typical barrier) in 24, and that much higher in 11. Only 10 of the lower ones were converged saddles that lead to the products, and those were at most 0.5 eV lower.", "As a test of the program alone, VASP made r²SCAN+rVV10 single points on the same structures for 1099 steps of smaller fragments without spin. Its barriers differed from our DFT code's by a mean 0.004 eV (0.6% of their mean size), and by at most 0.03."], "outcome": "The top is a saddle that was converged on DFT's forces, with a negative curvature along its mode. DFT relaxations from its two sides gave the structures before and after it. Those could stop at 0.05 eV/Å, so either may be a shelf and no true minimum.", "top_above_the_reactants_eV": {"rev-vdW-DF2": 0.4, "r²SCAN+rVV10": 0.48, "optB88-vdW": 0.42, "RPBE": 0.49, "range": "0.09 eV, 20% of their mean size (0.08 eV without RPBE)"}, "top_above_the_free_molecule_eV": {"rev-vdW-DF2": -0.67, "r²SCAN+rVV10": -0.89, "optB88-vdW": -0.62, "RPBE": 0.09, "range": "0.98 eV, 173% of their mean size (0.27 eV without RPBE)", "signs": "differ, but only by RPBE's"}, "reaction_energy_eV": {"rev-vdW-DF2": -0.81, "r²SCAN+rVV10": -0.83, "optB88-vdW": -0.86, "RPBE": -0.75, "range": "0.11 eV, 14% of their mean size (0.05 eV without RPBE)", "signs": "agree"}, "rates": {"about": "By transition-state theory, at kT/h over the highest in free energy of the top and the two sides, with no tunnelling, diffusion or count of equivalent paths. Where two fragments meet, a constant is per site, and is to be multiplied by both coverages. The adsorbate's atoms vibrate harmonically on a rigid slab, with imaginary modes and those under 50 cm⁻¹ raised to that, which understates the entropy of what is loosely bound.", "°C": [200, 300, 400], "forward": {"rev-vdW-DF2_zero_point_change_to_the_top_eV": -0.03, "rev-vdW-DF2_prefactor_over_the_top_at_300_°C_per_s": "2.6e+12", "log10_rate_constant_per_s": {"rev-vdW-DF2": [8.4, 9.2, 9.7], "r²SCAN+rVV10": [7.7, 8.5, 9.1], "optB88-vdW": [8.2, 9.0, 9.5], "RPBE": [7.6, 8.4, 9.1], "range": [0.8, 0.8, 0.6], "range_without_RPBE": [0.7, 0.7, 0.6]}}, "backward": {"rev-vdW-DF2_zero_point_change_to_the_top_eV": -0.01, "rev-vdW-DF2_prefactor_over_the_top_at_300_°C_per_s": "2.8e+12", "log10_rate_constant_per_s": {"rev-vdW-DF2": [-0.4, 1.9, 3.5], "r²SCAN+rVV10": [-1.4, 1.1, 2.8], "optB88-vdW": [-1.2, 1.2, 2.9], "RPBE": [-0.6, 1.7, 3.3], "range": [1.0, 0.8, 0.7], "range_without_RPBE": [1.0, 0.8, 0.7]}}, "from_the_gas": {"about": "Of an ideal gas that is trapped at every collision, and then either leaves or takes this step, on 15 sites a nm².", "collisions_per_site_and_s_at_10_Pa": [8600.0, 7800.0, 7200.0], "log10_chance_per_collision": {"rev-vdW-DF2": [0.0, 0.0, -0.2], "r²SCAN+rVV10": [0.0, 0.0, 0.0], "optB88-vdW": [0.0, -0.1, -0.4], "RPBE": [-6.1, -5.7, -5.5], "range": [6.1, 5.7, 5.5], "range_without_RPBE": [0.0, 0.1, 0.4]}}}, "in_rev-vdW-DF2": {"apart": {"PF3*": "P to 1 Mo", "F*": "F to 1 Si", "PF2*": "P to 1 Mo and 1 Si"}, "along_the_path": {"before": {"eV_against_the_top_on_the_structures_mesh": -0.41, "parting_P2–F3_Å": 1.6, "bonded": "P to 1 Mo"}, "top": {"eV_against_the_top_on_the_structures_mesh": 0.0, "parting_P2–F3_Å": 1.9, "bonded": "P to 1 Mo and 2 Si; F to 1 Si"}, "after": {"eV_against_the_top_on_the_structures_mesh": -1.28, "parting_P2–F3_Å": 3.49, "bonded": "P to 1 Mo and 1 Si; F to 1 Si"}}, "at_the_top": {"bonds_to_the_slab_Å": {"P2–Mo(s)": [2.28], "P2–Si(s)": [2.81, 2.85], "F3–Si(s)": [1.97]}, "own_bonds_Å": {"F1–P2": 1.59, "P2–F3": 1.9, "P2–F4": 1.58}, "bader_charge_e": -0.64, "bader_charges_e": {"F1": -0.8, "P2": 1.75, "F3": -0.8, "F4": -0.79}, "work_function_eV": {"clean": 5.07, "with_it": 5.09}, "d_band_centre_of_the_bonded_atoms_when_clean_eV": -0.1, "largest_move_of_a_slab_atom_Å": 0.29, "wavenumbers_cm-1": "206i 70 101 128 197 223 273 328 382 472 795 827", "structure_Å": "F1 0.00 0.00 1.79; P2 -0.05 1.40 1.05; F3 1.82 1.53 1.34; F4 -0.37 2.24 2.35; Mo(s) -0.28 1.97 -1.15; Si(s) 2.23 1.25 -0.57; Si(s) -2.59 0.59 0.05"}}, "notes": ["No barrier was sought between the gas and its adsorbed state."], "doubts": ["Some of these results are doubtful; see the notes after them."], "notes_on_the_results": {"doubts": ["PF2* moves an atom of the slab by 0.86 Å, so it doesn't simply lie on the face as that was cut."]}, "run_times": ["a search for a fragment's poses with the learned potential PET-MAD (64 atoms): 472 s on 16 vCPUs (AMD EPYC).", "a search for a step's saddles with the learned potential PET-MAD (64 atoms): 672 s on 16 vCPUs (AMD EPYC).", "rev-vdW-DF2 search for a saddle and its ends in our DFT code, with the learned potential PET-MAD choosing the steps (64 atoms): 263 s on 16 vCPUs (AMD EPYC).", "rev-vdW-DF2 relaxation of a slab in our DFT code (60 atoms): 35 s on 16 vCPUs (Intel Xeon).", "rev-vdW-DF2 single point on a slab in our DFT code, with a search for lower electronic states, 3 runs (60 to 64 atoms): 17 to 298 s each on 16 vCPUs (AMD EPYC, Intel Xeon).", "r²SCAN+rVV10 single point on a slab in our DFT code, with a search for lower electronic states, 2 runs (60 to 64 atoms): 61 to 68 s each on 16 vCPUs (AMD EPYC).", "optB88-vdW single point on a slab in our DFT code, with a search for lower electronic states, 2 runs (60 to 64 atoms): 39 to 101 s each on 16 vCPUs (Intel Xeon).", "RPBE single point on a slab in our DFT code, with a search for lower electronic states, 2 runs (60 to 64 atoms): 18 to 34 s each on 16 vCPUs (Intel Xeon).", "searches for saddles and their ends with a learned potential, and not DFT (64 atoms): 28 s on one shared H100.", "rev-vdW-DF2 force constants of an adsorbate by finite differences in our DFT code (64 atoms): 256 s on 16 vCPUs (AMD EPYC)."]}